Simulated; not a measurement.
{"formula": "RhPt7Cu4", "space_group": "P-3m1", "property": "Bader charges", "method": {"name": "r²SCAN, with Bader's analysis of the density", "program": "our DFT code", "known_error": "In our tests on over 100 crystals, our DFT code's and VASP's mean charges of an element differed by 0.01 e in the median, and by about 0.3 e at most, in perchlorates, where our DFT code's match a calculation with all the electrons."}, "notes": ["Sites are numbered by element in the order of the structure's list, and are given only where an element's atoms differ by 0.05 e or more.", "A Bader charge is not an oxidation state: in a salt it's usually smaller, and in an alloy it also counts how the atoms share the space.", "Our own script averages the atoms' charges, and gives any maximum of the density on a bond between two like atoms of a non-metal or metalloid to those atoms.", "Electrons between the atoms, as in an electride, count as an atom's unless the density has a maximum there.", "The values leave out spin–orbit coupling.", "The remaining notes are on the crystal's structure and ground state.", "The magnetic orders were compared without spin–orbit coupling, which is strong on Rh, and can change which is lowest.", "r²SCAN can give a metal moments that are too large, or that the real one lacks, and can choose the wrong order."], "structure": {"cell": {"a": 2.722, "c": 26.304}, "sites": [["Rh", "1a", 0, 0, 0], ["Pt", "1b", 0, 0, 0.5], ["Pt", "2c", 0, 0, 0.2468], ["Pt", "2d", "1/3", "2/3", 0.0863], ["Pt", "2d", "1/3", "2/3", 0.3391], ["Cu", "2d", "1/3", "2/3", 0.5809], ["Cu", "2d", "1/3", "2/3", 0.8332]], "relaxed_in": "r²SCAN", "starting_structure": "a calculated one from the Alexandria database"}, "values": {"mean_charges_e": {"Rh": 0.15, "Pt": -0.22, "Cu": 0.35}, "charges_of_unlike_sites_e": {"Pt1": -0.33, "Pt2": -0.19, "Pt3": -0.24, "Pt4": -0.19}, "mean_basin_volumes_Å3": {"Rh": 13.8, "Pt": 16.0, "Cu": 10.8}}, "ground_state": {"method": "r²SCAN", "program": "our DFT code", "energy_above_hull_meV_per_atom": 31, "magnetic_order": "ferromagnetic"}, "run_times": {"this_property": ["Our DFT code, r²SCAN single point with Bader charges (12 atoms, 800 k-points, spin-polarised): 33 s on 16 vCPUs (AMD EPYC)."]}}